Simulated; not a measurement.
{"formula": "Nb3Sn", "space_group": "Pm-3n", "property": "sound speeds, the Debye temperature, and rough estimates of the thermal conductivity", "method": {"name": "Christoffel's equation for sound, starting from the crystal as relaxed in optB86b-vdW", "program": "VASP 6.6.1", "run_in": "optB86b-vdW", "by_quantity": ["Debye temperature, longitudinal speed of sound, transverse speed of sound: optB86b-vdW, from the elastic constants"], "in_general": "The elastic constants, from strained cells in the ground state's own method, give the speeds and the Debye temperature. Cahill's model gives the conductivity of a glass, and Slack's formula a rough one for the crystal, with no scattering calculated and the anharmonicity guessed from Poisson's ratio. In our test on 51 measured crystals, with r²SCAN's elastic constants, Slack's was typically off by a factor of 2.6, either way. The ground state's own program gives the stresses. Our own scripts fit the elastic constants to them, and apply the published formulas."}, "structure": {"cell": {"a": 5.284}, "sites": [["Nb", "6c", 0.25, 0, 0.5], ["Sn", "2a", 0, 0, 0]], "relaxed_in": "optB86b-vdW", "starting_structure": "a measured one from the Crystallography Open Database"}, "values": {"longitudinal_sound_speed_of_a_polycrystal_in_km/s": 4.93, "shear_sound_speed_of_a_polycrystal_in_km/s": 1.94, "Debye_mean_of_the_sound_speeds_in_km/s": 2.2, "highest_sound_speed_in_any_direction_in_km/s": 5.08, "lowest_sound_speed_in_any_direction_in_km/s": 1.79, "acoustic_impedance_of_a_polycrystal_in_MRayl": 44.1, "Debye_temperature_from_the_elastic_constants_in_K": 247, "least_lattice_thermal_conductivity_at_300_K_by_Cahill's_model_in_W/(m_K)": 0.65, "lattice_thermal_conductivity_at_300_K_by_Slack's_formula_in_W/(m_K)": null}, "notes_on_the_results": {"notes": ["Sound, from the elastic constants by VASP's optB86b-vdW: in a polycrystal 4.93 km/s lengthwise and 1.94 in shear, from a bulk modulus of 173 GPa, a shear modulus of 33.7 GPa and a density of 8.95 g/cm³. Its acoustic impedance is 44.1 MRayl.", "The three waves' speeds in km/s are 5.08, 1.79 and 1.79 along a. Over all directions they range from 1.79 to 5.08.", "Debye temperature: 247 K, from a mean speed of 2.20 km/s, which is over the single crystal's directions and weights the slowest waves most.", "Cahill's model gives 0.65 W/(m K) at 300 K for the conductivity that its lattice would have as a glass, which is roughly the least that it could have.", "In optB86b-vdW it is a metal, whose electrons carry and scatter heat, so Slack's estimate is left out."]}, "run_times": {"this_calculation": ["The learned potential PET-OMat, finite-difference Hessian to precondition DFT's relaxation, 2 runs (8 atoms): 10 s each on 4 vCPUs (Intel Xeon).", "VASP, optB86b-vdW relaxation in a fixed cell for the elastic constants, 2 runs (8 atoms, 13×13×13 k-mesh): 40 min (5 steps) and 95 min (6 steps) on 16 vCPUs (Intel Xeon).", "Together these used 36 vCPU-hours."]}}